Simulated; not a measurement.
{"formula": "Cs2UO2(P2O7)", "space_group": "Pmmn", "property": "point defect", "of": {"defect": "interstitial Cs"}, "method": {"name": "HSE06 supercell at one k-point, with the atoms held where r²SCAN left them after a search in PBEsol, and corrected for its size", "program": "VASP 6.6.1, with our DFT code for the band gap and the permittivities, and pydefect 0.10.1 for the correction"}, "notes": ["Charges from +1 to −1 were calculated, in a supercell of 112 atoms whose images lie 12.4 Å apart. There, at one mean-value k-point, away from Γ, VASP relaxed seven defect structures with PBEsol, and then, with r²SCAN, the best at each charge that the defect held. A relaxation stops, often at its first step in the second functional, once it is predicted to gain under 4 meV more in the first or 8 meV in the second, and that gain is counted. One that runs out of steps may have up to 50 meV left. The size correction (after Kumagai and Oba) uses a static permittivity of 5.4 to 9.0 by axis.", "Only its likeliest places were calculated, so a lower one may have been missed. Only the nearest neighbours are listed, so longer bonds may be left out.", "The remaining notes are on the crystal's structure and ground state.", "Where empty 5f levels set the gap, that in r²SCAN can be far narrower than a hybrid functional's, and we haven't tested it against measurement.", "With spin–orbit coupling a gap in r²SCAN is usually too narrow, so it needn't be nearer the real one than the gap without."], "caution": "Some of these results are doubtful; see the notes after them.", "values": {"host_band_gap_eV": 4.35, "stable_charges": [1, 0], "further_charges_may_be_stable": true, "transition_levels": [{"charges": "+1/0", "above_valence_band_eV": 3.47, "below_conduction_band_eV": 0.88}]}, "structure": {"origin_choice": 2, "cell": {"a": 12.691, "b": 12.835, "c": 6.192}, "sites": [["Cs", "4e", 0.25, 0.0737, 0.4832], ["Cs", "4f", 0.5719, 0.25, 0.4926], ["U", "4c", 0, 0, 0], ["P", "4e", 0.25, 0.6328, 0.9938], ["P", "4f", 0.1313, 0.25, 0.9879], ["O", "2a", 0.25, 0.25, 0.0862], ["O", "2b", 0.25, 0.75, 0.0909], ["O", "4e", 0.25, 0.6331, 0.754], ["O", "4f", 0.1325, 0.25, 0.7483], ["O", "8g", 0.0453, 0.0118, 0.7274], ["O", "8g", 0.0811, 0.1535, 0.0942], ["O", "8g", 0.1515, 0.5849, 0.1004]], "relaxed_in": "r²SCAN", "starting_structure": "a calculated one from the Materials Project"}, "ground_state": {"method": "r²SCAN", "program": "our DFT code", "energy_above_hull_meV_per_atom": 0, "magnetic_order": "none"}, "notes_on_the_results": {"notes": ["VASP then ran HSE06 on two of the defect's structures and on the perfect cell, with the atoms held. Those are the states that were stable in r²SCAN or might become so, and the hybrid hasn't tested any other charge. The valence-band top is the perfect cell's highest level, moved by r²SCAN's step from its k-point to the true top, and the gap of 4.4 eV is HSE06's by our DFT code. These values leave out spin–orbit coupling, which narrows the ground state's gap by 0.21 eV.", "As the Fermi level rises through the gap, the defect's charge goes from +1 to 0. (+1/0) lies 3.47 eV above the valence-band top and 0.88 eV below the conduction-band bottom. No negative state was found to be stable in the gap (but no starting structure put a second electron into the first one's distortion).", "Counting from the valence-band top, the study from r²SCAN's energies, in the same gap, has (+1/0) at 3.01 eV. That study's energy at a charge of 0 isn't plain r²SCAN's, whose self-interaction tends to spread a carrier. The trapped electron's energy is taken from its orbital, as calculated in the same structure without that carrier.", "At a charge of +1, it has 5 O at 2.74 to 3.18 Å and 1 Cs at 3.22 Å, and one Cs atom has moved 1.4 Å away from it. At a charge of 0, with one unpaired electron and 92% of the atoms' spin on one U, it has 5 O at 2.73 to 3.24 Å and 1 Cs at 3.21 Å, and one Cs atom has moved 1.4 Å away from it.", "At a charge of 0, HSE06 leaves a force of 1.3 eV/Å, net of any in the perfect cell, on an atom, so that state might gain up to some tenths of an eV by relaxing. With self-interaction taken out, the study in r²SCAN traps an electron 1.34 eV from the conduction-band bottom, at a charge of 0. Methods can differ by half an eV or more on such a carrier, even on one structure.", "Much of the conduction-band bottom lies on U, whose 5f levels r²SCAN misplaces, so the defect's levels are less sure than usual.", "HSE06 often makes so wide a gap too narrow, by a few tenths of an eV or, in the widest, by over 2 eV, so levels may lie further from one edge or both than is given, and one just inside the true gap may be missed.", "The remaining notes are on the crystal's structure and ground state.", "The ground state's band edges weren't searched for again with spin–orbit coupling, so its gap with that may be too wide."], "on_the_method": {"known_error": "This sort of defect wasn't checked systematically, but donors' levels deeper than 0.1 eV were 0.3 eV from measured ones on average, and anion vacancies' 0.5 eV."}}, "run_times": {"this_property": ["Our DFT code, r²SCAN single point (56 atoms, 12 k-points): 32 s on 4 vCPUs (AMD EPYC).", "Our DFT code, HSE06 single point with band energies (56 atoms, 6 k-points, bands at 1 k-point): 3.2 min on 32 vCPUs (AMD EPYC).", "Our DFT code, r²SCAN single point with band energies (56 atoms, 45 k-points, bands at 4 k-points): 20 s on 16 vCPUs (AMD EPYC).", "Our DFT code, r²SCAN DFPT Γ-point phonons, permittivity and Born charges with their ground state (56 atoms, 24 k-points, 96-point k-mesh for the field's response in a reduced basis): 73 min on 32 vCPUs (AMD EPYC).", "pydefect, finite-size charge corrections, 13 runs: 2 to 4 s each on 4 vCPUs (AMD EPYC), summing to 38 s.", "Its runs, timed or not, include those on the perfect crystal, and the semilocal search for the defect's structures."]}}